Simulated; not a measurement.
{"formula": "Cu2Au3Zn4", "space_group": "Immm", "property": "electric field gradients and quadrupole couplings", "method": {"name": "r²SCAN", "program": "dft", "known_error": "These runs use's own PAW data, which differ from the ground state's."}, "notes": ["The gradients are for atoms at rest. Vzz is the tensor's principal value of largest size. A coupling is the size of eQVzz/h, for the isotope's tabulated quadrupole moment Q (Stone, IAEA, INDC(NDS)-0833, 2021). A site's number counts its element's sites in the structure's order.", "Spin–orbit coupling is left out, which can move the gradients at and beside Au. In our tests it moved some heavy elements' by next to nothing, and Bi's in Bi₂Se₃ by over half."], "caution": "Some of these results are doubtful; see the notes after them.", "structure": {"cell": {"a": 2.861, "b": 7.211, "c": 13.018}, "sites": [["Cu", "4g", 0, 0.3279, 0], ["Au", "2b", 0, 0.5, 0.5], ["Au", "4i", 0, 0, 0.3485], ["Zn", "8l", 0, 0.1775, 0.1679]], "relaxed_in": "r²SCAN", "starting_structure": "a calculated one from the Alexandria database"}, "values": {"sites": {"Cu": {"Vzz_1e21_V_per_m2": -1.09, "asymmetry": 0.6, "isotope": "63Cu", "quadrupole_coupling_size_MHz": 5.79, "highest_NQR_line_MHz": 3.06}, "Au1": {"Vzz_1e21_V_per_m2": 12.2, "asymmetry": 0.58, "Vzz_axis": "along c", "isotope": "197Au", "quadrupole_coupling_size_MHz": 162, "highest_NQR_line_MHz": 85.3}, "Au2": {"Vzz_1e21_V_per_m2": 2.35, "asymmetry": 0.99, "isotope": "197Au", "quadrupole_coupling_size_MHz": 31.1, "highest_NQR_line_MHz": 17.9}, "Zn": {"Vzz_1e21_V_per_m2": 4.11, "asymmetry": 0.98, "isotope": "67Zn", "quadrupole_coupling_size_MHz": 12.1, "highest_NQR_line_MHz": 3.22}}}, "ground_state": {"method": "r²SCAN", "program": "dft", "energy_above_hull_meV_per_atom": 95, "magnetic_order": "none"}, "notes_on_the_results": {"notes": ["At Au2, a coarser mesh of k-points changes the gradient by 17%.", "By Löwdin's projections in the DFT code, Au1's d orbitals hold 9.78 electrons, and dxy + dx²−y² − (dxz + dyz)/2 − dz² is −0.01, with z along the axis of Vzz; Au2's d orbitals hold 9.76 electrons, and dxy + dx²−y² − (dxz + dyz)/2 − dz² is +0.01, with z along the axis of Vzz. These counts move charge from anions to cations, so they compare only between sites with like neighbours, and to about 0.03 electron. A positive imbalance makes Vzz more positive, but uneven p orbitals, which aren't counted, often outweigh it.", "The gradient at Au1 and Au2 is less sure than the known error says. Those of linear gold(I) were 11 to 38% too small, and those of square-planar gold(III) up to 1.9 mm/s off, most of all where the measured one is near zero.", "At Cu and Zn, a coarser mesh of k-points may change the gradient by up to a quarter, or by 0.04 × 10²¹ V/m² where it is small.", "Where the asymmetry is near 1, Vzz's sign and axis say little."]}, "run_times": {"this_property": ["r²SCAN single point with electric field gradients (9 atoms, 3,136 k-points): 95 s on 4 vCPUs (Intel Xeon).", "r²SCAN single point with electric field gradients on a coarser k-mesh as a check (9 atoms, 1,536 k-points): 37 s on 4 vCPUs (Intel Xeon).", "r²SCAN single point (9 atoms, 640 k-points): 47 s on 4 vCPUs (Intel Xeon).", "Together these used 12 vCPU-minutes."]}}